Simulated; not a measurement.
{"material": "ScSe on 3C-SiC(110)", "family": "contacts to silicon carbide", "design": {"semiconductor": "3C-SiC", "face": "(110)", "contact": "ScSe"}, "name": "ScSe on 3C-SiC(110)", "semiconductor": "3C-SiC", "semiconductor_face": "(110)", "contact": "ScSe", "contact_structure": "relaxed from COD 1537916", "contact_space_group": "Fm-3m", "spin": "none, so any magnetic order is left out", "terminating_element": null, "segregated_element": null, "method": "Periodic cells of alternating semiconductor and contact, each with two interfaces and its own orientation of the contact, which takes the strain. The learned potential PET-MAD chose each cell's endings and arrangement. Our DFT code then relaxed all but the semiconductor's middle in r²SCAN (PAW, 480 eV). A barrier joins r²SCAN's Fermi level to the bulk's HSE06 band edges through the electrostatic potential in that middle, with spin–orbit coupling in the valence edge. It and the interface energy are means of the cell's two interfaces. The interface energy is against the bulk semiconductor and the strained contact, whose strain energy is the learned potential's, at the chemical potentials given, which are in the middle of any range that is left free, and against the pure element for any added atoms. That with no reservoir has each cell at the potentials that favour it least, of those that the two crystals allow. A relaxation has settled once its forces are under 0.12 eV/Å and the next step promises under 0.03 eV, or once they are under 0.35 eV/Å and two steps have gained under 0.03 eV.", "check_against_measurements": {"summary": "This method failed its comparison with measurements on such contacts. Against 8 published barriers of cleanly laid or reacted contacts on bare 6H-SiC, it was 0.39 eV off (root mean square), and 0.18 eV too high on average. Seven more, on oxygen-covered 3C-SiC, were 0.71 eV too low. Over all 15, the difference between two contacts was 0.51 eV off, which is worse than the 0.41 eV of predicting none, and had the right sign in only 12 of 23 pairs that differ by 0.2 eV or more. Most compounds, and interface energies, are unchecked. The calculated gaps are 0.11 to 0.14 eV under the measured ones in Hara's thesis (Kyoto University). So these values are this method's, and aren't known to be a real contact's.", "properties": {}}, "notes": ["with one cell, the barrier is that of the arrangement found, and another search could give a different one", "every interface is clean and at 0 K; the search lets the outer 3 to 4 Å of each crystal mix, which for a reactive metal can take up most or all of the contact, as that may be only 11 Å thick", "the search is short and can miss the lowest arrangement, and the barriers have no image lowering or band bending", "the k-mesh is shifted to leave out the zone's centre, so states at a band's very edge aren't sampled; a negative barrier means that the Fermi level lies in the band, and its size is rough", "VASP supplied the band edges' small steps from the k-mesh to the true extrema, and the spin–orbit shift"], "electron_barrier_eV": 0.46, "hole_barrier_eV": 1.76, "hse06_band_gap_eV": 2.22, "interface_energy_J_per_m2": 2.13, "interface_energy_with_no_reservoir_J_per_m2": 2.5, "values_are": "means over the cells", "cells_without_a_result": 0, "barrier_standard_error_eV": 0.27, "barrier_standard_error_is": "from the 0.27 eV by which such a contact's cells usually scatter", "chemical_potentials_against_the_elements_eV": {"Si": -0.36, "C": -0.36, "Sc": -1.82, "Se": -1.82}, "cells": [{"contact_face": "(110)", "contact_strains_percent": [-2.3, -2.3], "area_angstrom2": 40.2, "formula": "C36Sc14Se15Si36", "electron_barrier_eV": 0.46, "hole_barrier_eV": 1.76, "interface_energy_J_per_m2": 2.13, "rough_electron_barriers_at_the_semiconductors_upper_and_lower_faces_from_the_field_in_its_middle_eV": [0.59, 0.32], "k_mesh": [6, 4, 1], "largest_force_eV_per_angstrom": 0.09, "relaxation_settled": true, "thickest_mixed_layer_angstrom": 0.0, "contact_atoms": 29, "contact_atoms_over_3.6_angstrom_from_the_semiconductors": 22, "structure_from_the_learned_potential": {"lattice_angstrom": [[3.079, 4.354, 0.0], [-6.157, 4.354, 0.0], [0.894, 0.576, 34.806]], "species": ["Se", "Se", "Sc", "Sc", "Se", "Se", "Sc", "Se", "Sc", "C", "Si", "C", "C", "Si", "Si", "C", "Si", "C", "Si", "Si", "C", "Si", "C", "Si", "C", "Si", "C", "Si", "C", "Si", "C", "Si", "C", "Si", "C", "Si", "C", "Si", "C", "Si", "C", "Si", "C", "Si", "C", "Si", "C", "Si", "C", "Si", "C", "Si", "C", "Si", "C", "Si", "C", "Si", "C", "Si", "C", "Si", "C", "Si", "C", "Si", "C", "Si", "C", "Si", "C", "Si", "Si", "C", "C", "Si", "Si", "C", "C", "C", "Si", "Sc", "Sc", "Se", "Se", "Se", "Sc", "Sc", "Se", "Sc", "Sc", "Se", "Se", "Sc", "Sc", "Se", "Se", "Sc", "Sc", "Se", "Se"], "cartesian_positions_angstrom": [[-3.84, 6.848, -14.047], [-0.706, 4.624, -14.013], [-2.23, 2.438, -13.924], [-5.408, 4.693, -13.915], [-3.812, 3.577, -12.351], [-0.778, 1.332, -11.747], [0.305, 3.666, -10.6], [-1.752, 5.375, -10.415], [-4.418, 4.323, -9.96], [-2.997, 7.682, -8.516], [1.607, 2.278, -8.499], [0.009, 3.29, -8.489], [-3.163, 3.187, -8.448], [-1.59, 6.468, -8.387], [-1.567, 2.405, -8.254], [1.548, 5.444, -6.96], [-6.13, 4.365, -6.986], [-4.603, 5.463, -6.95], [0.005, 4.358, -6.946], [-3.117, 4.322, -6.924], [-1.567, 5.373, -6.899], [-1.555, 6.522, -5.377], [-3.09, 3.248, -5.383], [-4.606, 6.541, -5.394], [-3.074, 7.638, -5.409], [-1.536, 2.183, -5.366], [0.006, 3.27, -5.401], [-3.079, 4.354, -3.848], [-1.539, 5.442, -3.848], [-6.157, 4.354, -3.848], [-4.618, 5.442, -3.848], [0.0, 4.354, -3.848], [-1.539, 1.088, -3.848], [-1.539, 6.531, -2.309], [-3.079, 3.265, -2.309], [-4.618, 6.531, -2.309], [-3.079, 7.619, -2.309], [-1.539, 2.177, -2.309], [0.0, 3.265, -2.309], [-3.079, 4.354, -0.77], [-1.539, 5.442, -0.77], [-6.157, 4.354, -0.77], [-4.618, 5.442, -0.77], [0.0, 4.354, -0.77], [-1.539, 1.088, -0.77], [-1.539, 6.531, 0.77], [-3.079, 3.265, 0.77], [-4.618, 6.531, 0.77], [-3.079, 7.619, 0.77], [-1.539, 2.177, 0.77], [0.0, 3.265, 0.77], [-3.079, 4.354, 2.309], [-1.539, 5.442, 2.309], [-6.157, 4.354, 2.309], [-4.618, 5.442, 2.309], [0.0, 4.354, 2.309], [-1.539, 1.088, 2.309], [-1.539, 6.531, 3.848], [-3.079, 3.265, 3.848], [-4.618, 6.531, 3.848], [-3.079, 7.619, 3.848], [-1.539, 2.177, 3.848], [0.0, 3.265, 3.848], [-3.086, 4.355, 5.373], [-1.546, 5.437, 5.394], [-6.151, 4.361, 5.393], [-4.613, 5.455, 5.396], [0.0, 4.351, 5.382], [-1.538, 1.086, 5.39], [-1.57, 6.52, 6.944], [-3.083, 3.199, 6.916], [-4.595, 6.544, 6.963], [-1.53, 2.153, 6.95], [-0.003, 3.252, 6.936], [-3.072, 7.648, 6.955], [-0.034, 4.452, 8.366], [-3.079, 4.387, 8.302], [-4.526, 5.449, 8.462], [-1.593, 5.435, 8.482], [-1.555, 1.12, 8.471], [0.038, 0.101, 8.505], [-3.061, 6.401, 10.013], [1.399, 4.925, 10.568], [-3.143, 3.765, 10.912], [0.353, 2.262, 11.104], [-2.97, 7.338, 12.893], [-1.358, 3.142, 12.91], [-4.503, 5.131, 12.926], [0.188, 5.29, 13.034], [-1.406, 6.358, 14.906], [1.716, 4.084, 14.923], [0.138, 1.941, 14.898], [-2.917, 4.155, 14.895], [-4.455, 5.222, 16.85], [-1.395, 3.057, 16.853], [0.144, 5.231, 16.858], [-2.911, 7.394, 16.892], [1.688, 4.141, 18.823], [-1.38, 6.299, 18.879], [-2.93, 4.13, 18.863], [0.15, 1.963, 18.824]]}, "structure_relaxed_in_r2scan": {"lattice_angstrom": [[3.079, 4.354, 0.0], [-6.157, 4.354, 0.0], [0.923, 0.582, 34.84]], "species": ["Se", "Se", "Sc", "Sc", "Se", "Se", "Sc", "Se", "Sc", "C", "Si", "C", "C", "Si", "Si", "C", "Si", "C", "Si", "Si", "C", "Si", "C", "Si", "C", "Si", "C", "Si", "C", "Si", "C", "Si", "C", "Si", "C", "Si", "C", "Si", "C", "Si", "C", "Si", "C", "Si", "C", "Si", "C", "Si", "C", "Si", "C", "Si", "C", "Si", "C", "Si", "C", "Si", "C", "Si", "C", "Si", "C", "Si", "C", "Si", "C", "Si", "C", "Si", "C", "Si", "Si", "C", "C", "Si", "Si", "C", "C", "C", "Si", "Sc", "Sc", "Se", "Se", "Se", "Sc", "Sc", "Se", "Sc", "Sc", "Se", "Se", "Sc", "Sc", "Se", "Se", "Sc", "Sc", "Se", "Se"], "cartesian_positions_angstrom": [[-3.885, 6.856, -14.056], [-0.744, 4.623, -14.022], [-2.258, 2.43, -13.948], [-5.435, 4.686, -13.927], [-3.836, 3.583, -12.364], [-0.849, 1.316, -11.75], [0.22, 3.654, -10.626], [-1.756, 5.413, -10.404], [-4.382, 4.306, -9.987], [-2.993, 7.681, -8.49], [1.626, 2.263, -8.526], [0.017, 3.28, -8.493], [-3.15, 3.194, -8.432], [-1.584, 6.49, -8.362], [-1.557, 2.397, -8.26], [1.55, 5.44, -6.96], [-6.117, 4.37, -6.981], [-4.596, 5.468, -6.941], [0.004, 4.356, -6.951], [-3.108, 4.33, -6.92], [-1.559, 5.382, -6.888], [-1.552, 6.527, -5.377], [-3.088, 3.252, -5.374], [-4.601, 6.54, -5.399], [-3.073, 7.642, -5.396], [-1.536, 2.187, -5.374], [0.01, 3.269, -5.398], [-3.079, 4.354, -3.848], [-1.539, 5.442, -3.848], [-6.157, 4.354, -3.848], [-4.618, 5.442, -3.848], [0.0, 4.354, -3.848], [-1.539, 1.088, -3.848], [-1.539, 6.531, -2.309], [-3.079, 3.265, -2.309], [-4.618, 6.531, -2.309], [-3.079, 7.619, -2.309], [-1.539, 2.177, -2.309], [0.0, 3.265, -2.309], [-3.079, 4.354, -0.77], [-1.539, 5.442, -0.77], [-6.157, 4.354, -0.77], [-4.618, 5.442, -0.77], [0.0, 4.354, -0.77], [-1.539, 1.088, -0.77], [-1.539, 6.531, 0.77], [-3.079, 3.265, 0.77], [-4.618, 6.531, 0.77], [-3.079, 7.619, 0.77], [-1.539, 2.177, 0.77], [0.0, 3.265, 0.77], [-3.079, 4.354, 2.309], [-1.539, 5.442, 2.309], [-6.157, 4.354, 2.309], [-4.618, 5.442, 2.309], [0.0, 4.354, 2.309], [-1.539, 1.088, 2.309], [-1.539, 6.531, 3.848], [-3.079, 3.265, 3.848], [-4.618, 6.531, 3.848], [-3.079, 7.619, 3.848], [-1.539, 2.177, 3.848], [0.0, 3.265, 3.848], [-3.085, 4.361, 5.368], [-1.543, 5.438, 5.386], [-6.153, 4.365, 5.394], [-4.615, 5.457, 5.389], [0.003, 4.354, 5.388], [-1.537, 1.088, 5.385], [-1.57, 6.526, 6.938], [-3.08, 3.197, 6.901], [-4.599, 6.548, 6.957], [-1.527, 2.146, 6.957], [-0.006, 3.252, 6.936], [-3.071, 7.647, 6.938], [-0.035, 4.477, 8.35], [-3.079, 4.43, 8.225], [-4.539, 5.443, 8.455], [-1.603, 5.447, 8.474], [-1.55, 1.113, 8.471], [0.029, 0.077, 8.516], [-3.095, 6.361, 10.037], [1.385, 4.896, 10.569], [-3.106, 3.813, 10.997], [0.346, 2.251, 11.109], [-2.969, 7.355, 12.878], [-1.348, 3.142, 12.952], [-4.489, 5.143, 12.945], [0.192, 5.295, 13.014], [-1.384, 6.341, 14.89], [1.704, 4.097, 14.928], [0.142, 1.943, 14.917], [-2.93, 4.165, 14.924], [-4.46, 5.235, 16.9], [-1.396, 3.066, 16.866], [0.151, 5.236, 16.878], [-2.913, 7.404, 16.899], [1.68, 4.141, 18.879], [-1.394, 6.313, 18.904], [-2.931, 4.136, 18.896], [0.145, 1.963, 18.854]]}}], "notes_on_the_results": {"notes": ["the search could add or remove atoms at the chemical potentials given, as if from a reservoir, and the interface energy includes what that gained; had the two crystals been their only source, with pure elements left over, the same cells would give 2.50 J/m², or less if those elements reacted in turn"]}, "run_times": ["structure search with the learned potential PET-MAD (101 atoms): 642 s on 16 vCPUs (AMD EPYC).", "r²SCAN relaxation in our DFT code (101 atoms): 95 s on 16 vCPUs (Intel Xeon).", "r²SCAN single point in our DFT code (101 atoms): 306 s on 16 vCPUs (Intel Xeon)."]}